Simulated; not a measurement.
{"material": "MoSi₂ on CdTe(110)", "family": "semiconductors under one contact", "design": {"semiconductor": "CdTe", "face": "(110)", "contact": "MoSi2"}, "name": "MoSi₂ on CdTe(110)", "semiconductor": "CdTe", "semiconductor_face": "(110)", "contact": "MoSi2", "contact_structure": "MoSi₂ type", "contact_space_group": "I4/mmm", "spin": "none, so any magnetic order is left out", "terminating_element": null, "segregated_element": null, "method": "Periodic cells of alternating semiconductor and contact, each with two interfaces and its own orientation of the contact, which takes the strain. The learned potential PET-MAD chose each cell's endings and arrangement. Our DFT code then relaxed all but the semiconductor's middle in r²SCAN (PAW, 480 eV). A barrier joins r²SCAN's Fermi level to the bulk's HSE06 band edges through the electrostatic potential in that middle, with spin–orbit coupling in the valence edge. It and the interface energy are means of the cell's two interfaces. The interface energy is against the bulk semiconductor and the strained contact, whose strain energy is the learned potential's, at the chemical potentials given, which are in the middle of any range that is left free, and against the pure element for any added atoms. That with no reservoir has each cell at the potentials that favour it least, of those that the two crystals allow. A relaxation has settled once its forces are under 0.12 eV/Å and the next step promises under 0.03 eV, or once they are under 0.35 eV/Å and two steps have gained under 0.03 eV.", "check_against_measurements": {"summary": "The calculated electron barriers were compared with 84 published values, for cleanly laid metals and a few silicides on 16 semiconductors, and their difference between two semiconductors under one contact was 0.42 eV off (root mean square), or 0.38 eV without two partly finished cases. Diamond, SiC, GaN and ZnO were then set aside, as their barriers had been 0.6 to 1.2 eV off in separate checks of changing the contact, and on the other eleven it was 0.30 eV off, against 0.58 eV for predicting none, with barriers that were 0.16 eV too low on average, and nearly 0.4 eV on ZnS, ZnTe and CdTe. The difference between two contacts on one III–V crystal was worse than predicting none, and so was that between two nitrides or other such compounds on Si or Ge. On Ge, counting a later comparison, six of the seven contacts that were calculated under 0.35 eV measure 0.49 to 0.60. The ordered alloys, InAs, GaSb, AlSb, AlP, BP, BAs, BeTe, CdSe, the polar faces of CdS, compound contacts on any of these but Si and Ge, hole barriers, interface energies and the effect of changing the face are unchecked.", "properties": {"electron barrier": {"bar": "missed, with an error in a change of 0.42 eV, against a bar of 0.40 and 1.50 for predicting no change, once two partly finished cases are counted", "least_change_taken_as_resolved": "0.45 eV"}}, "failed": {"a barrier's change between two contacts on one III–V crystal": "an error in a change of 0.22 eV, against a bar of 0.40 and 0.17 for predicting no change", "a barrier's change between two nitrides or other such compounds on Si or Ge": "an error in a change of 0.36 eV, against a bar of 0.40 and 0.26 for predicting no change"}}, "notes": ["with one cell, the barrier is that of the arrangement found, and another search could give a different one", "every interface is clean and at 0 K; the search lets the outer 3 to 4 Å of each crystal mix, which for a reactive metal can take up most or all of the contact, as that may be only 11 Å thick", "the search is short and can miss the lowest arrangement, and the barriers have no image lowering or band bending", "the k-mesh is shifted to leave out the zone's centre, so states at a band's very edge aren't sampled; a negative barrier means that the Fermi level lies in the band, and its size is rough", "VASP supplied the band edges' small steps from the k-mesh to the true extrema, and the spin–orbit shift"], "electron_barrier_eV": 0.31, "hole_barrier_eV": 0.93, "hse06_band_gap_eV": 1.24, "interface_energy_J_per_m2": 2.25, "interface_energy_with_no_reservoir_J_per_m2": 2.25, "values_are": "means over the cells", "cells_without_a_result": 0, "barrier_standard_error_eV": 0.14, "barrier_standard_error_is": "from the 0.14 eV by which such a contact's cells usually scatter", "chemical_potentials_against_the_elements_eV": {"Cd": -0.57, "Te": -0.57, "Mo": -0.71, "Si": -0.35}, "cells": [{"contact_face": "(001)", "contact_strains_percent": [2.5, -3.4], "area_angstrom2": 60.9, "formula": "Cd22Mo24Si48Te22", "electron_barrier_eV": 0.31, "hole_barrier_eV": 0.93, "interface_energy_J_per_m2": 2.25, "k_mesh": [4, 4, 1], "largest_force_eV_per_angstrom": 0.071, "relaxation_settled": true, "thickest_mixed_layer_angstrom": 0.0, "contact_atoms": 72, "contact_atoms_over_3.6_angstrom_from_the_semiconductors": 60, "structure_from_the_learned_potential": {"lattice_angstrom": [[0.0, 6.561, 0.0], [-9.278, 0.0, 0.0], [4.635, 1.646, 42.206]], "species": ["Si", "Si", "Si", "Si", "Si", "Si", "Mo", "Mo", "Mo", "Mo", "Mo", "Mo", "Si", "Si", "Si", "Si", "Si", "Si", "Cd", "Cd", "Te", "Te", "Te", "Te", "Cd", "Cd", "Te", "Te", "Cd", "Cd", "Te", "Te", "Cd", "Cd", "Te", "Te", "Cd", "Cd", "Te", "Te", "Cd", "Cd", "Te", "Te", "Cd", "Cd", "Te", "Te", "Cd", "Cd", "Te", "Te", "Cd", "Cd", "Cd", "Cd", "Te", "Te", "Te", "Te", "Cd", "Cd", "Si", "Si", "Si", "Si", "Si", "Si", "Mo", "Mo", "Mo", "Mo", "Mo", "Mo", "Si", "Si", "Si", "Si", "Si", "Si", "Si", "Si", "Si", "Si", "Si", "Si", "Mo", "Mo", "Mo", "Mo", "Mo", "Mo", "Si", "Si", "Si", "Si", "Si", "Si", "Si", "Si", "Si", "Si", "Si", "Si", "Mo", "Mo", "Mo", "Mo", "Mo", "Mo", "Si", "Si", "Si", "Si", "Si", "Si"], "cartesian_positions_angstrom": [[-2.322, 5.365, -16.586], [-5.426, 5.357, -16.558], [-8.496, 5.356, -16.557], [-2.322, 2.074, -16.559], [-8.498, 2.07, -16.534], [-5.423, 2.07, -16.531], [-3.864, 3.72, -15.335], [-0.783, 3.72, -15.336], [-3.864, 0.439, -15.31], [-0.781, 0.438, -15.312], [-6.962, 3.73, -15.258], [-6.963, 0.403, -15.251], [-2.321, 5.375, -14.104], [-8.551, 2.067, -13.99], [-5.365, 2.066, -13.983], [-8.586, 5.36, -13.998], [-5.338, 5.363, -13.997], [-2.32, 2.073, -13.959], [-6.954, 2.923, -11.847], [-2.318, 3.213, -11.609], [-9.15, 4.812, -11.455], [-4.765, 4.817, -11.455], [-6.956, 1.668, -9.288], [-2.317, 1.627, -9.256], [-9.239, 0.049, -9.236], [-4.668, 0.049, -9.233], [-4.629, 4.917, -6.958], [-0.006, 4.918, -6.959], [-2.316, 3.275, -6.943], [-6.956, 3.298, -6.944], [-2.32, 1.64, -4.639], [-6.959, 1.64, -4.639], [0.0, 0.0, -4.639], [-4.639, 0.0, -4.639], [0.0, 4.92, -2.32], [-4.639, 4.92, -2.32], [-6.959, 3.28, -2.32], [-2.32, 3.28, -2.32], [-6.959, 1.64, 0.0], [-2.32, 1.64, 0.0], [-4.639, 0.0, 0.0], [0.0, 0.0, 0.0], [-4.639, 4.92, 2.32], [0.0, 4.92, 2.32], [-2.32, 3.28, 2.32], [-6.959, 3.28, 2.32], [-2.32, 1.64, 4.639], [-6.959, 1.64, 4.639], [0.0, 0.0, 4.639], [-4.639, 0.0, 4.639], [-0.011, 4.919, 6.956], [-4.628, 4.918, 6.956], [-6.958, 3.306, 6.943], [-2.317, 3.268, 6.95], [-9.24, 0.052, 9.234], [-4.669, 0.055, 9.231], [-2.316, 1.629, 9.268], [-6.957, 1.671, 9.281], [-9.14, 4.807, 11.443], [-4.774, 4.817, 11.445], [-2.319, 3.24, 11.61], [-6.951, 2.918, 11.844], [-2.322, 2.077, 13.95], [-5.338, 5.359, 13.986], [-8.592, 5.359, 13.986], [-5.368, 2.072, 13.988], [-8.556, 2.072, 13.991], [-2.324, 5.372, 14.091], [-6.964, 0.408, 15.239], [-6.965, 3.732, 15.245], [-0.783, 0.442, 15.298], [-3.867, 0.442, 15.299], [-3.866, 3.721, 15.326], [-0.784, 3.721, 15.327], [-5.425, 2.074, 16.528], [-8.502, 2.073, 16.53], [-2.324, 2.077, 16.551], [-8.499, 5.36, 16.547], [-5.427, 5.36, 16.546], [-2.324, 5.369, 16.576], [-3.877, 0.444, 17.861], [-0.776, 0.444, 17.861], [-6.965, 0.438, 17.841], [-3.877, 3.72, 17.864], [-0.776, 3.72, 17.865], [-6.965, 3.72, 17.842], [-5.422, 5.362, 19.151], [-2.326, 5.363, 19.161], [-8.509, 5.361, 19.151], [-5.423, 2.079, 19.15], [-2.326, 2.08, 19.165], [-8.507, 2.079, 19.15], [-3.874, 0.442, 20.437], [-0.779, 0.442, 20.437], [-6.966, 0.442, 20.431], [-3.874, 3.721, 20.438], [-0.78, 3.721, 20.438], [-6.966, 3.722, 20.433], [-5.419, 5.362, 21.758], [-2.327, 5.363, 21.765], [-8.513, 5.362, 21.758], [-5.419, 2.083, 21.758], [-2.327, 2.082, 21.764], [-8.513, 2.083, 21.758], [-6.966, 3.721, 23.029], [-3.869, 3.72, 23.044], [-0.785, 3.72, 23.044], [-6.966, 0.443, 23.033], [-3.871, 0.441, 23.043], [-0.784, 0.441, 23.043], [-5.416, 5.361, 24.331], [-2.327, 5.361, 24.355], [-8.518, 5.361, 24.332], [-5.416, 2.086, 24.334], [-2.327, 2.081, 24.353], [-8.518, 2.087, 24.334]]}, "structure_relaxed_in_r2scan": {"lattice_angstrom": [[0.0, 6.561, 0.0], [-9.278, 0.0, 0.0], [4.636, 1.63, 42.357]], "species": ["Si", "Si", "Si", "Si", "Si", "Si", "Mo", "Mo", "Mo", "Mo", "Mo", "Mo", "Si", "Si", "Si", "Si", "Si", "Si", "Cd", "Cd", "Te", "Te", "Te", "Te", "Cd", "Cd", "Te", "Te", "Cd", "Cd", "Te", "Te", "Cd", "Cd", "Te", "Te", "Cd", "Cd", "Te", "Te", "Cd", "Cd", "Te", "Te", "Cd", "Cd", "Te", "Te", "Cd", "Cd", "Te", "Te", "Cd", "Cd", "Cd", "Cd", "Te", "Te", "Te", "Te", "Cd", "Cd", "Si", "Si", "Si", "Si", "Si", "Si", "Mo", "Mo", "Mo", "Mo", "Mo", "Mo", "Si", "Si", "Si", "Si", "Si", "Si", "Si", "Si", "Si", "Si", "Si", "Si", "Mo", "Mo", "Mo", "Mo", "Mo", "Mo", "Si", "Si", "Si", "Si", "Si", "Si", "Si", "Si", "Si", "Si", "Si", "Si", "Mo", "Mo", "Mo", "Mo", "Mo", "Mo", "Si", "Si", "Si", "Si", "Si", "Si"], "cartesian_positions_angstrom": [[-2.324, 5.387, -16.653], [-5.418, 5.358, -16.637], [-8.507, 5.358, -16.636], [-2.323, 2.078, -16.61], [-8.495, 2.09, -16.594], [-5.43, 2.09, -16.595], [-3.867, 3.737, -15.372], [-0.781, 3.738, -15.369], [-3.892, 0.477, -15.37], [-0.756, 0.476, -15.368], [-6.962, 3.742, -15.35], [-6.962, 0.364, -15.338], [-2.326, 5.454, -14.213], [-8.412, 2.033, -13.992], [-5.511, 2.033, -13.991], [-8.562, 5.375, -14.049], [-5.359, 5.375, -14.05], [-2.325, 1.986, -14.015], [-6.952, 2.769, -11.78], [-2.314, 3.121, -11.666], [-9.155, 4.83, -11.488], [-4.751, 4.834, -11.491], [-6.956, 1.649, -9.192], [-2.317, 1.629, -9.252], [-9.25, 0.044, -9.257], [-4.663, 0.044, -9.257], [-4.62, 4.927, -6.959], [-0.016, 4.927, -6.959], [-2.318, 3.277, -6.945], [-6.957, 3.341, -6.912], [-2.32, 1.64, -4.639], [-6.959, 1.64, -4.639], [0.0, 0.0, -4.639], [-4.639, 0.0, -4.639], [0.0, 4.92, -2.32], [-4.639, 4.92, -2.32], [-6.959, 3.28, -2.32], [-2.32, 3.28, -2.32], [-6.959, 1.64, 0.0], [-2.32, 1.64, 0.0], [-4.639, 0.0, 0.0], [0.0, 0.0, 0.0], [-4.639, 4.92, 2.32], [0.0, 4.92, 2.32], [-2.32, 3.28, 2.32], [-6.959, 3.28, 2.32], [-2.32, 1.64, 4.639], [-6.959, 1.64, 4.639], [0.0, 0.0, 4.639], [-4.639, 0.0, 4.639], [-0.018, 4.926, 6.949], [-4.618, 4.925, 6.948], [-6.957, 3.35, 6.898], [-2.318, 3.28, 6.934], [-9.254, 0.051, 9.235], [-4.66, 0.051, 9.233], [-2.318, 1.631, 9.233], [-6.957, 1.644, 9.161], [-9.148, 4.824, 11.446], [-4.755, 4.829, 11.449], [-2.313, 3.137, 11.636], [-6.95, 2.762, 11.742], [-2.329, 1.972, 13.968], [-5.363, 5.368, 14.003], [-8.561, 5.368, 14.002], [-5.512, 2.024, 13.943], [-8.416, 2.023, 13.944], [-2.33, 5.449, 14.163], [-6.964, 0.356, 15.288], [-6.965, 3.734, 15.3], [-0.759, 0.467, 15.318], [-3.895, 0.469, 15.322], [-3.87, 3.729, 15.32], [-0.783, 3.73, 15.315], [-5.433, 2.083, 16.546], [-8.498, 2.082, 16.543], [-2.326, 2.07, 16.56], [-8.51, 5.349, 16.585], [-5.421, 5.349, 16.586], [-2.326, 5.377, 16.601], [-3.878, 0.452, 17.896], [-0.774, 0.452, 17.894], [-6.965, 0.44, 17.891], [-3.875, 3.718, 17.891], [-0.777, 3.718, 17.89], [-6.965, 3.714, 17.892], [-5.42, 5.362, 19.192], [-2.326, 5.363, 19.194], [-8.511, 5.362, 19.191], [-5.422, 2.081, 19.187], [-2.326, 2.086, 19.194], [-8.509, 2.081, 19.186], [-3.874, 0.44, 20.476], [-0.779, 0.44, 20.476], [-6.966, 0.44, 20.476], [-3.872, 3.723, 20.476], [-0.78, 3.724, 20.476], [-6.965, 3.725, 20.477], [-5.418, 5.362, 21.829], [-2.326, 5.363, 21.828], [-8.512, 5.362, 21.829], [-5.418, 2.082, 21.828], [-2.326, 2.081, 21.828], [-8.512, 2.082, 21.828], [-6.965, 3.724, 23.112], [-3.87, 3.72, 23.119], [-0.783, 3.72, 23.118], [-6.965, 0.444, 23.11], [-3.872, 0.441, 23.112], [-0.781, 0.441, 23.112], [-5.416, 5.357, 24.414], [-2.326, 5.354, 24.413], [-8.514, 5.357, 24.413], [-5.413, 2.092, 24.411], [-2.326, 2.079, 24.414], [-8.517, 2.092, 24.41]]}}], "notes_on_the_results": {"notes": ["the calculated gap is 0.2 to 0.4 eV narrower than the measured one"]}, "run_times": ["structure search with the learned potential PET-MAD, 2 runs (107 to 116 atoms): 503 to 535 s each on 16 vCPUs (Intel Xeon).", "r²SCAN relaxation in our DFT code (116 atoms): 182 s on 16 vCPUs (AMD EPYC).", "r²SCAN single point in our DFT code (116 atoms): 520 s on 16 vCPUs (AMD EPYC)."]}